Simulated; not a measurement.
{"formula": "CaCo3V4O12", "space_group": "P1", "property": "phonon spectrum", "method": {"name": "harmonic phonons by finite displacements in r²SCAN+U", "program": "The DFT code for the forces and phonopy 4.13 for the interpolation, with our own scripts for the force constants and sums", "known_error": "In our tests of r²SCAN on magnetic insulators, mostly with a U, the highest optical frequency at Γ, without any longitudinal shift, was typically 1% from the measured one and at worst 35% (17 crystals), and the entropy, which lacks the spins' part, up to 22% too low (4)."}, "notes": ["The force constants are from frozen waves at 8 distinct wavevectors, on a superlattice that is at least 12 Å across.", "The LO–TO splitting is from Born charges and ε∞ found by perturbation theory with PBEsol+U, on the crystal as relaxed in PBEsol+U, with a U of 3.32 eV on Co and 2.4 eV on V, so the longitudinal modes and the highest frequency are less sure than the rest.", "The optical frequencies at Γ are without the shift of the longitudinal modes.", "The sums over the modes are given whether or not the crystal survives to each temperature, and leave out anharmonicity, thermal expansion and the spins' part.", "An instability between the calculated wavevectors could be missed, as could a weak one to a uniform strain.", "The Debye temperature is that of a Debye spectrum with the same mean frequency, and can lie far from the usual one, which rests on the sound waves.", "The dispersion's lines are in the reciprocal axes of the conventional cell, and run from Γ up to the wave that doubles the primitive cell. A point with * is interpolated, which is least sure for the lowest branches, and can make a real mode imaginary. At ζ = 0 the longitudinal modes have their shift for that direction.", "Wavevectors q are in the reciprocal axes of the conventional cell.", "The remaining notes are on the crystal's structure and ground state.", "In our tests on oxides, the gap in r²SCAN with a U missed measured ones by 0.5 eV on average, and was about as often too wide as too narrow.", "r²SCAN+U can choose the wrong magnetic order, or give one to a crystal that really has none.", "With a U, an order of the d orbitals can distort a crystal far more than it really does."], "caution": "Some of these results are doubtful; see the notes after them.", "structure": {"cell": {"a": 6.353, "b": 6.369, "c": 6.372, "alpha": 109.49, "beta": 109.49, "gamma": 109.25}, "sites": [["Ca", "1a", 0, 0, 0], ["Co", "1a", 0.4522, 0.5022, 0.9561], ["Co", "1a", 0.4961, 0.9592, 0.4531], ["Co", "1a", 0.9979, 0.4905, 0.4939], ["V", "1a", 0.4949, 0.0033, 0.9861], ["V", "1a", 0.5013, 0.4999, 0.491], ["V", "1a", 0.9801, 0.4861, 0.9834], ["V", "1a", 0.9968, 0.9899, 0.4912], ["O", "1a", 0.1049, 0.8163, 0.3046], ["O", "1a", 0.1885, 0.6851, 0.8757], ["O", "1a", 0.2047, 0.3054, 0.4995], ["O", "1a", 0.295, 0.4993, 0.1893], ["O", "1a", 0.297, 0.1155, 0.8239], ["O", "1a", 0.4763, 0.1795, 0.2919], ["O", "1a", 0.5165, 0.8148, 0.6978], ["O", "1a", 0.6909, 0.8859, 0.1879], ["O", "1a", 0.7114, 0.5189, 0.8253], ["O", "1a", 0.8069, 0.6908, 0.5175], ["O", "1a", 0.8219, 0.2909, 0.1147], ["O", "1a", 0.8874, 0.1764, 0.6919]], "relaxed_in": "r²SCAN+U (U = 2.3 eV on Co and 1 eV on V)", "starting_structure": "a measured one from the Crystallography Open Database"}, "values": {"has_imaginary_modes": false, "highest_frequency_cm-1": 775, "optical_frequencies_at_gamma_cm-1": [27, 82, 87, 138, 145, 148, 153, 160, 165, 173, 180, 195, 207, 209, 221, 228, 240, 246, 251, 258, 262, 270, 278, 291, 296, 304, 336, 358, 367, 372, 391, 394, 404, 411, 419, 429, 437, 446, 461, 464, 480, 484, 490, 496, 504, 507, 530, 534, 552, 557, 564, 574, 586, 606, 702, 723, 732], "highest_longitudinal_frequency_at_gamma_cm-1": 760, "frequencies_at_zone_boundary_cm-1": {"q = (0, 0, 1/2)": [27, 83, 88, 118, 120, 127, 137, 146, 151, 154, 162, 180, 184, 185, 203, 218, 223, 229, 236, 247, 262, 269, 273, 274, 286, 294, 299, 310, 330, 342, 350, 354, 360, 364, 377, 383, 399, 402, 422, 439, 446, 463, 467, 476, 492, 499, 516, 523, 528, 531, 543, 553, 560, 567, 592, 598, 698, 706, 716, 744], "q = (1/2, 1/2, 0)": [44, 78, 91, 116, 125, 138, 142, 154, 155, 164, 166, 175, 179, 191, 195, 211, 230, 237, 244, 249, 249, 265, 274, 276, 285, 295, 315, 319, 321, 330, 342, 345, 352, 366, 371, 392, 414, 415, 425, 429, 439, 454, 477, 488, 494, 500, 507, 515, 527, 533, 538, 540, 565, 568, 579, 625, 674, 709, 724, 775], "q = (1/2, 0, 1/2)": [46, 73, 85, 119, 124, 137, 139, 150, 157, 159, 168, 180, 189, 193, 207, 214, 226, 233, 238, 253, 263, 265, 273, 282, 294, 297, 310, 316, 327, 331, 340, 355, 357, 369, 376, 383, 400, 414, 422, 449, 458, 464, 467, 483, 489, 496, 508, 514, 520, 534, 534, 546, 560, 571, 589, 608, 688, 705, 727, 750], "q = (1/2, 1/2, 1/2)": [47, 88, 91, 95, 114, 120, 145, 154, 160, 172, 175, 178, 179, 187, 188, 212, 224, 231, 241, 241, 246, 256, 262, 266, 280, 296, 307, 316, 322, 331, 335, 346, 350, 367, 372, 377, 388, 393, 410, 426, 449, 464, 485, 489, 496, 498, 503, 513, 526, 531, 535, 540, 550, 576, 586, 608, 682, 684, 720, 747], "q = (0, 1/2, 0)": [49, 83, 92, 117, 118, 130, 134, 148, 154, 156, 169, 176, 176, 189, 216, 218, 226, 229, 233, 249, 262, 265, 270, 281, 283, 296, 304, 317, 349, 350, 351, 358, 360, 369, 376, 395, 406, 412, 418, 421, 437, 449, 459, 484, 497, 503, 513, 517, 530, 533, 547, 552, 564, 572, 586, 598, 685, 692, 736, 740], "q = (1/2, 0, 0)": [57, 80, 82, 120, 126, 135, 142, 150, 156, 162, 166, 180, 186, 199, 218, 222, 228, 230, 246, 250, 258, 268, 273, 284, 292, 293, 308, 315, 323, 325, 340, 358, 364, 372, 383, 386, 404, 410, 419, 435, 450, 460, 474, 489, 493, 499, 503, 515, 522, 531, 538, 543, 552, 572, 593, 614, 688, 702, 738, 744], "q = (0, 1/2, 1/2)": [58, 77, 88, 119, 125, 130, 137, 147, 153, 164, 166, 177, 183, 203, 212, 222, 226, 237, 239, 255, 264, 266, 273, 279, 290, 292, 300, 314, 315, 346, 347, 360, 364, 376, 380, 389, 405, 409, 424, 430, 446, 456, 470, 483, 493, 504, 511, 519, 527, 535, 542, 549, 565, 570, 583, 593, 696, 702, 718, 746]}, "dispersion_cm-1": {"(ζ, 0, 0)": {"ζ = 0": [0, 0, 0, 36, 83, 89, 143, 145, 150, 153, 160, 165, 174, 180, 200, 208, 209, 221, 237, 241, 247, 253, 260, 269, 275, 290, 296, 302, 330, 348, 362, 369, 381, 393, 400, 404, 419, 429, 437, 445, 459, 461, 476, 481, 487, 490, 504, 507, 511, 533, 539, 556, 560, 564, 584, 603, 672, 703, 724, 743], "ζ = 1/4*": [48, 66, 68, 92, 95, 126, 144, 148, 154, 162, 165, 172, 174, 195, 206, 211, 213, 223, 238, 245, 250, 257, 268, 274, 281, 288, 298, 307, 323, 344, 355, 367, 376, 384, 389, 399, 404, 417, 436, 446, 456, 465, 473, 479, 489, 495, 504, 508, 516, 532, 538, 549, 559, 569, 587, 609, 680, 703, 731, 744], "ζ = 1/2": [57, 80, 82, 120, 126, 135, 142, 150, 156, 162, 166, 180, 186, 199, 218, 222, 228, 230, 246, 250, 258, 268, 273, 284, 292, 293, 308, 315, 323, 325, 340, 358, 364, 372, 383, 386, 404, 410, 419, 435, 450, 460, 474, 489, 493, 499, 503, 515, 522, 531, 538, 543, 552, 572, 593, 614, 688, 702, 738, 744]}, "(0, ζ, 0)": {"ζ = 0": [0, 0, 0, 46, 82, 90, 143, 146, 150, 153, 161, 165, 175, 180, 196, 207, 211, 221, 228, 240, 246, 251, 258, 270, 276, 291, 295, 302, 332, 336, 358, 368, 391, 391, 395, 406, 418, 423, 435, 444, 460, 464, 470, 480, 484, 495, 498, 506, 516, 534, 547, 555, 563, 570, 582, 605, 649, 703, 723, 737], "ζ = 1/4*": [47, 64, 74, 90, 93, 127, 142, 146, 151, 158, 164, 167, 170, 192, 204, 208, 216, 223, 234, 240, 247, 257, 265, 274, 279, 289, 296, 316, 330, 340, 353, 368, 378, 383, 391, 400, 409, 414, 431, 437, 449, 457, 465, 482, 485, 499, 510, 513, 523, 531, 544, 557, 565, 568, 583, 603, 663, 701, 730, 739], "ζ = 1/2": [49, 83, 92, 117, 118, 130, 134, 148, 154, 156, 169, 176, 176, 189, 216, 218, 226, 229, 233, 249, 262, 265, 270, 281, 283, 296, 304, 317, 349, 350, 351, 358, 360, 369, 376, 395, 406, 412, 418, 421, 437, 449, 459, 484, 497, 503, 513, 517, 530, 533, 547, 552, 564, 572, 586, 598, 685, 692, 736, 740]}, "(0, 0, ζ)": {"ζ = 0": [0, 0, 0, 28, 87, 92, 141, 146, 153, 154, 160, 168, 173, 180, 195, 208, 210, 221, 233, 240, 246, 257, 260, 268, 276, 290, 294, 303, 334, 338, 359, 369, 376, 393, 401, 407, 416, 424, 435, 446, 458, 464, 467, 480, 489, 493, 496, 504, 514, 532, 551, 555, 563, 570, 585, 592, 665, 702, 724, 732], "ζ = 1/4*": [27, 65, 70, 89, 97, 127, 142, 146, 153, 159, 161, 167, 172, 193, 199, 211, 213, 223, 225, 241, 253, 255, 264, 279, 282, 289, 298, 308, 331, 336, 349, 365, 373, 376, 390, 401, 411, 412, 429, 444, 454, 458, 473, 481, 486, 496, 500, 514, 519, 535, 550, 552, 563, 569, 588, 594, 679, 703, 723, 738], "ζ = 1/2": [27, 83, 88, 118, 120, 127, 137, 146, 151, 154, 162, 180, 184, 185, 203, 218, 223, 229, 236, 247, 262, 269, 273, 274, 286, 294, 299, 310, 330, 342, 350, 354, 360, 364, 377, 383, 399, 402, 422, 439, 446, 463, 467, 476, 492, 499, 516, 523, 528, 531, 543, 553, 560, 567, 592, 598, 698, 706, 716, 744]}}, "density_of_states": {"bin_width_cm-1": 40, "percent_of_modes": [0, 3, 4, 8, 8, 8, 8, 7, 7, 7, 6, 5, 8, 8, 5, 1, 0, 3, 3, 0]}, "mean_frequency_cm-1": 354, "mean_frequency_by_element_cm-1": {"Ca": 182, "Co": 183, "V": 304, "O": 428}, "debye_temperature_of_the_mean_frequency_K": 679, "widest_gap_cm-1": 24, "branch_groups": [{"branches": 56, "range_cm-1": [0, 625], "kinetic_energy_percent": {"O": 58, "V": 21, "Co": 16}}, {"branches": 4, "range_cm-1": [649, 775], "kinetic_energy_percent": {"O": 93}}], "zero_point_energy_meV_per_atom": 65.8, "vibrational_free_energy_meV_per_atom": {"50 K": 66, "100 K": 64, "200 K": 56, "298 K": 40, "600 K": -44, "1000 K": -211}, "vibrational_entropy_J_per_K_mol_atoms": {"50 K": 1.1, "100 K": 4.2, "200 K": 11.9, "298 K": 18.7, "600 K": 33.8, "1000 K": 46.0}, "isochoric_heat_capacity_J_per_K_mol_atoms": {"50 K": 2.3, "100 K": 7.2, "200 K": 15.1, "298 K": 19.2, "600 K": 23.2, "1000 K": 24.3}, "isochoric_specific_heat_at_298_K_J_per_g_K": 0.627, "mean_on_site_force_constant_N_per_m": {"Ca": 91, "Co": 163, "V": 332, "O": 197}, "rms_displacement_along_one_axis_at_298_K_Å": {"Ca": 0.087, "Co": 0.112, "V": 0.061, "O": 0.078}, "rms_displacement_along_one_axis_at_0_K_Å": {"Ca": 0.051, "Co": 0.049, "V": 0.037, "O": 0.055}, "rms_displacement_by_axis_at_298_K_Å": {"Ca": {"a": 0.085, "b": 0.087, "c": 0.088}, "Co": {"a": 0.111, "b": 0.113, "c": 0.112}, "V": {"a": 0.06, "b": 0.062, "c": 0.062}, "O": {"a": 0.077, "b": 0.078, "c": 0.079}}}, "ground_state": {"method": "r²SCAN+U", "program": "dft", "energy_above_hull_meV_per_atom": 57, "magnetic_order": "antiferromagnetic", "kind_of_order_is_decided_in_this_method": false}, "notes_on_the_results": {"notes": ["The zone's boundary is listed only where a wave doubles the cell. The softest mode there has 87% of its kinetic energy on Co. Co moves furthest.", "The forces are those of its calculated antiferromagnetic order at 0 K.", "Its d or f orbitals are ordered, and how its modes split depends on which of their states the search found.", "The remaining notes are on the crystal's structure and ground state.", "The crystal's relaxation began in space group Im-3 with 20 atoms in the primitive cell, and didn't keep that symmetry.", "The magnetic order is undecided, since the lowest states are too close to rank with confidence.", "The pattern of the opposed spins is in doubt, since the order that was lowest in rougher runs seems to lack a change of structure by which the ground state gained. The gap depends on the order: in r²SCAN+U and on the same k-points, another state, with a net moment of 7.0 μB per formula unit, has a gap that is 0.25 eV narrower."]}, "run_times": {"this_property": ["r²SCAN+U single point, 181 runs (40 atoms, 192 k-points, spin-polarised): 4.9 to 22 min each on 16 vCPUs, summing to 29 h.", "r²SCAN+U single point, 360 runs (80 atoms, 96 k-points, spin-polarised): 8.7 to 19 min each on 32 vCPUs, summing to 76 h.", "PBEsol+U single point, 3 runs (40 atoms, spin-polarised): from 47 s (24 k-points) to 4.3 min (144 k-points) on 16 vCPUs (AMD EPYC), summing to 6.4 min.", "PBEsol+U search for the lowest filling of the orbitals (40 atoms, 8 k-points, spin-polarised, light settings): 6.5 min on 16 vCPUs (AMD EPYC).", "PBEsol+U relaxation, 2 runs (40 atoms, spin-polarised): 3.6 min (100 k-points, 2 steps) and 5.5 min (48 k-points, 10 steps) on 16 vCPUs (AMD EPYC).", "PBEsol+U single point with band energies, 2 runs (40 atoms, 100 k-points, spin-polarised): 2.0 min (bands at 30 k-points) and 5.2 min (bands at 193 k-points) on 16 vCPUs (AMD EPYC).", "PBEsol+U DFPT permittivity and Born charges with their ground state (40 atoms, 60 k-points, 144-point k-mesh for the field's response in a reduced basis, spin-polarised): 22 min on 32 vCPUs (AMD EPYC).", "phonopy, phonon spectrum and thermal properties from given force constants (20 atoms): 15 s on 4 vCPUs (AMD EPYC).", "phonopy, phonon density of states from given force constants (20 atoms): 7 s on 4 vCPUs (AMD EPYC).", "phonopy, phonon dispersion from given force constants (20 atoms): 2 s on 4 vCPUs (AMD EPYC).", "Together these used 2918 vCPU-hours."]}}